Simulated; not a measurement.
{"step": "SiH2OH* → SiH2* + OH*", "face": "W(110)", "about": "Part of a network of reactions for the thermal atomic layer deposition of W on itself. The slab was cut from the crystal at rev-vdW-DF2's lattice (a = 3.172 Å), and is 6.7 Å thick, with its lowest 50% of atoms held. In rev-vdW-DF2's tests of this slab with Cl, CO and an adatom, a finer k-mesh than the energies' moved an energy of adsorption by up to 0.04 eV (2.1%), a wider cell (where the site was the same) by 0.010 eV (0.5%), and more held layers by 0.02 eV (0.8%), where the percentages are of those energies' mean size.", "method": "Plane-wave PAW DFT in our DFT code. rev-vdW-DF2 made the structures and vibrations, from starts that learned potentials proposed, and r²SCAN+rVV10, optB88-vdW and RPBE are single points on those structures. optB88-vdW is close kin to rev-vdW-DF2, so their agreement shows little, and RPBE has no dispersion, so it binds large fragments too weakly. A star marks what is adsorbed. Each fragment is alone in its cell on a clean face, where a film that grows is crowded and rough. Energies are electronic, with no zero-point energy unless they say so. The slab is W64, with its lowest 32 atoms held, in a cell of 1.14 nm² by 22.5 Å, with a dipole correction. Its k-mesh is 3×3 for structures and 3×3 for energies, which are extrapolated from a Gaussian smearing of 0.2 eV. Each energy had a search for lower electronic states. rev-vdW-DF2's also tested for a magnet, and the other methods have spin only where it found one. Wavenumbers are with the slab held still, so by the reduced mass the stretch of a bond to one of its atoms is too low, by up to about half where that atom is much the lighter. Reactants and products are each at their lowest found, and apart, from runs that aren't among those timed here. Atoms count as bonded within 1.22 times the sum of their covalent radii plus 0.1 Å, and hollows of different stacking aren't told apart.", "search": "The learned potential PET-MAD began 18 scans and 40 guesses with the bonds half made, and refined the lowest, which it also tried at 24 other places. Another learned potential climbed from 32 copies of the lowest tops. DFT tried 4 of the lowest paths, and a lower one may exist. Moves between sites and conformers are taken to be faster than the step. One calculator jumped between all these structures, which is the likely cause of any warning on its trajectory's energy.", "known_errors": ["Against 15 barriers of small molecules on Ru, Rh, Ir and NiAl, derived from measurements (three are those of functionals that match molecular beams, one of them RPBE), the mean absolute error was 0.41 eV (46% of the mean size) in rev-vdW-DF2, 0.50 (55%) in r²SCAN+rVV10, 0.35 (39%) in optB88-vdW and 0.16 (18%) in RPBE. On average rev-vdW-DF2 put the 7 from the gas 0.56 eV (77%) too low, the 5 splittings on the surface 0.29 eV (31%) too low and the 3 recombinations 0.28 eV (22%) too high. In rev-vdW-DF2, 29 differences between them of over 0.2 eV (0.87 on average) were 58% off, and 86% had the right sign. So rev-vdW-DF2 missed our pass mark (0.2 eV and 25%, with differences under 50% off and 85% right in sign). RPBE met it. Trends between faces are barely tested. No measured case had a halogen, a precursor or a large ligand, or was on Mo or a silicide.", "A random 162 steps were searched again on PET-MAD alone, about three times as hard and from another seed. In rev-vdW-DF2 its top was over 0.1 eV lower (about 14% of a typical barrier) in 24, and that much higher in 11. Only 10 of the lower ones were converged saddles that lead to the products, and those were at most 0.5 eV lower.", "As a test of the program alone, VASP made r²SCAN+rVV10 single points on the same structures for 1099 steps of smaller fragments without spin. Its barriers differed from our DFT code's by a mean 0.004 eV (0.6% of their mean size), and by at most 0.03."], "outcome": "The top is a saddle that was converged on DFT's forces, with a negative curvature along its mode. DFT relaxations from its two sides gave the structures before and after it. Those could stop at 0.05 eV/Å, so either may be a shelf and no true minimum.", "top_above_the_reactants_eV": {"rev-vdW-DF2": 0.58, "r²SCAN+rVV10": 0.68, "optB88-vdW": 0.55, "RPBE": 0.82, "range": "0.27 eV, 41% of their mean size (0.13 eV without RPBE)"}, "reaction_energy_eV": {"rev-vdW-DF2": -0.19, "r²SCAN+rVV10": -0.24, "optB88-vdW": -0.19, "RPBE": 0.06, "range": "0.30 eV, 176% of their mean size (0.05 eV without RPBE)", "signs": "differ, but only by RPBE's"}, "rates": {"about": "By transition-state theory, at kT/h over the highest in free energy of the top and the two sides, with no tunnelling, diffusion or count of equivalent paths. Where two fragments meet, a constant is per site, and is to be multiplied by both coverages. The adsorbate's atoms vibrate harmonically on a rigid slab, with imaginary modes and those under 50 cm⁻¹ raised to that, which understates the entropy of what is loosely bound.", "°C": [200, 300, 400], "forward": {"rev-vdW-DF2_zero_point_change_to_the_top_eV": 0.0, "rev-vdW-DF2_prefactor_over_the_top_at_300_°C_per_s": "1.8e+12", "log10_rate_constant_per_s": {"rev-vdW-DF2": [6.1, 7.2, 7.9], "r²SCAN+rVV10": [5.0, 6.3, 7.2], "optB88-vdW": [6.4, 7.5, 8.2], "RPBE": [3.5, 5.0, 6.1], "range": [2.9, 2.5, 2.1], "range_without_RPBE": [1.4, 1.2, 1.0]}}, "backward": {"rev-vdW-DF2_zero_point_change_to_the_top_eV": 0.01, "rev-vdW-DF2_prefactor_over_the_top_at_300_°C_per_s": "1.7e+12", "log10_rate_constant_per_s": {"rev-vdW-DF2": [3.9, 5.3, 6.4], "r²SCAN+rVV10": [2.4, 4.1, 5.3], "optB88-vdW": [4.2, 5.6, 6.6], "RPBE": [4.0, 5.4, 6.4], "range": [1.8, 1.5, 1.3], "range_without_RPBE": [1.8, 1.5, 1.3]}}}, "in_rev-vdW-DF2": {"apart": {"SiH2OH*": "Si to 3 W; H to 1 W (×2)", "OH*": "O to 3 W", "SiH2*": "Si to 4 W; H to 1 W"}, "along_the_path": {"before": {"eV_against_the_top_on_the_structures_mesh": -0.22, "parting_O1–Si3_Å": 1.84, "bonded": "O to 2 W; Si to 3 W; H to 1 W"}, "top": {"eV_against_the_top_on_the_structures_mesh": 0.0, "parting_O1–Si3_Å": 2.55, "bonded": "O to 2 W; Si to 3 W; H to 1 W"}, "after": {"eV_against_the_top_on_the_structures_mesh": -0.62, "parting_O1–Si3_Å": 3.89, "bonded": "O to 2 W; Si to 4 W; H to 1 W"}}, "at_the_top": {"bonds_to_the_slab_Å": {"O1–W(s)": [2.19, 2.19], "Si3–W(s)": [2.42, 2.52, 3.06], "H4–W(s)": [1.85]}, "own_bonds_Å": {"O1–H2": 0.98, "Si3–H4": 1.69, "Si3–H5": 1.5}, "bader_charge_e": -0.8, "bader_charges_e": {"O1": -1.19, "H2": 0.55, "Si3": 0.99, "H4": -0.55, "H5": -0.61}, "work_function_eV": {"clean": 5.02, "with_it": 4.61}, "d_band_centre_of_the_bonded_atoms_when_clean_eV": 0.0, "largest_move_of_a_slab_atom_Å": 0.1, "wavenumbers_cm-1": "104i 144 199 230 353 399 466 503 579 661 705 1099 1551 2115 3534", "structure_Å": "O1 0.00 0.00 1.77; H2 -0.02 0.82 2.31; Si3 0.93 -2.36 2.01; H4 -0.75 -2.47 1.82; H5 0.84 -2.26 3.50; W(s) -1.40 0.02 0.08; W(s) 1.37 -0.05 0.07; W(s) -0.55 -2.68 -0.01; W(s) 2.33 -2.61 0.05"}}, "run_times": ["a search for a fragment's poses with the learned potential PET-MAD (69 atoms): 250 s on 16 vCPUs (Intel Xeon).", "a search for a step's saddles with the learned potential PET-MAD (69 atoms): 884 s on 16 vCPUs (AMD EPYC).", "rev-vdW-DF2 search for a saddle and its ends in our DFT code, with the learned potential PET-MAD choosing the steps, 2 runs (69 atoms): 1,159 to 1,595 s each on 16 vCPUs (AMD EPYC, Intel Xeon).", "rev-vdW-DF2 relaxation of a slab in our DFT code (64 atoms): 78 s on 16 vCPUs (Intel Xeon).", "rev-vdW-DF2 single point on a slab in our DFT code, with a search for lower electronic states, 3 runs (64 to 69 atoms): 35 to 337 s each on 16 vCPUs (AMD EPYC).", "r²SCAN+rVV10 single point on a slab in our DFT code, with a search for lower electronic states, 2 runs (64 to 69 atoms): 193 to 196 s each on 16 vCPUs (Intel Xeon).", "optB88-vdW single point on a slab in our DFT code, with a search for lower electronic states, 2 runs (64 to 69 atoms): 38 to 75 s each on 16 vCPUs (AMD EPYC).", "RPBE single point on a slab in our DFT code, with a search for lower electronic states, 2 runs (64 to 69 atoms): 36 to 59 s each on 16 vCPUs (AMD EPYC).", "searches for saddles and their ends with a learned potential, and not DFT (69 atoms): 19 s on one shared H100.", "rev-vdW-DF2 force constants of an adsorbate by finite differences in our DFT code (69 atoms): 1,170 s on 16 vCPUs (Intel Xeon)."]}